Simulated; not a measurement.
{"formula": "Na3Pr2TbTe6", "space_group": "C2/m", "property": "orbital make-up of the electronic states", "method": {"name": "r²SCAN+rVV10, with Löwdin's projections of the states", "program": "our DFT code", "known_error": "In our tests on 61 crystals, our DFT code and VASP agreed within 0.05 eV on a centre and 1 point on a share nine times in ten, but another choice of orbitals often changes a share by 10 to 60% of itself, and typically moves a centre by 0.1 eV, or by 0.3 for an early metal's d and 0.7 for a metal's p."}, "notes": ["Our DFT code projects the states on free atoms' orbitals, made orthogonal by Löwdin's method, and our own script averages over energy, so counts and shares are approximate.", "A shell's centre is the mean energy of the middle 80% of its filled states, over all its element's atoms, and its marks are the means around their 10% and 90% points. Its count includes its share of the bonds, so a formally empty shell has one too.", "Energies are from the valence-band top, and states are counted down to −17 eV. A shell may have gaps between its marks, so its centre is a mean and needn't be a level. Weight in a distant band can pull a mark far out, and the centre too.", "The shares of the highest filled and the lowest empty state are means over any states that are degenerate with them. Those within 0.3 eV can differ, since a flatter band nearby can outweigh that state.", "The rest of the states lies in shells that aren't named, such as most elements' outer s, or in no orbital, as between the atoms. Most metals' empty p shells aren't projected on, so their neighbours' counts and shares take in part of that weight.", "The d shells of Pr and Tb are wide enough to take in part of the neighbours' states, so their weight in the filled states can be too high.", "These states are calculated without spin–orbit coupling, which would split Te 5p.", "The remaining notes are on the crystal's structure and ground state.", "Pr and Tb are calculated as trivalent, with their 4f electrons held in the core, so those moments and levels are left out. Their PAW files are pslibrary's, regenerated with an added f projector that was set by agreement with VASP.", "The gap in r²SCAN+rVV10 is typically 20 to 30% too narrow, by our tests.", "With spin–orbit coupling a gap in r²SCAN+rVV10 is usually too narrow, so it needn't be nearer the real one than the gap without.", "The ground state's values with spin–orbit coupling are our DFT code's without it, plus the changes that VASP finds in r²SCAN, since our DFT code can't add it with our PAW files that hold 4f electrons in the core."], "caution": "The crystal's structure or ground state is in some doubt; see the notes after the results.", "structure": {"cell": {"a": 7.795, "b": 13.502, "c": 7.877, "beta": 109.27}, "sites": [["Na", "2a", 0, 0, 0], ["Na", "4g", 0, 0.3308, 0], ["Pr", "4h", 0, 0.1663, 0.5], ["Tb", "2d", 0, 0.5, 0.5], ["Te", "4i", 0.256, 0, 0.742], ["Te", "8j", 0.2431, 0.3374, 0.742]], "relaxed_in": "r²SCAN+rVV10", "starting_structure": "a calculated one from the Alexandria database"}, "values": {"filled_shells": {"Pr 5d": {"electrons_per_atom": 1.9, "centre_eV": null, "lower_mark_eV": null, "upper_mark_eV": -1.1}, "Tb 5d": {"electrons_per_atom": 1.9, "centre_eV": null, "lower_mark_eV": null, "upper_mark_eV": -1.1}, "Te 5s": {"electrons_per_atom": 1.7, "centre_eV": -10.11, "lower_mark_eV": -10.4, "upper_mark_eV": -9.6}, "Te 5p": {"electrons_per_atom": 4.8, "centre_eV": -1.67, "lower_mark_eV": -2.8, "upper_mark_eV": -0.7}}, "shares_within_0.3_eV_of_the_valence_band_top_percent": {"Te 5p": 95, "Pr 5d": 2, "Tb 5d": 1, "the rest": 1}, "shares_within_0.3_eV_of_the_conduction_band_bottom_percent": {"Pr 5d": 60, "Tb 5d": 22, "Te 5p": 9, "the rest": 9}, "shares_of_the_highest_filled_state_percent": {"Te 5p": 99, "the rest": 1}, "shares_of_the_lowest_empty_state_percent": {"Pr 5d": 61, "Tb 5d": 23, "Te 5p": 7, "the rest": 9}}, "ground_state": {"method": "r²SCAN+rVV10", "program": "our DFT code", "energy_above_hull_meV_per_atom": 2, "magnetic_order_without_4f_moments": "none"}, "notes_on_the_results": {"notes": ["Part of Pr 5d lies far down, among the s bands, which pull its lower mark down to −8.0 eV, and can pull its centre too, which comes out at −2.31 eV, so neither is given as a value.", "Part of Tb 5d lies far down, among the s bands, which pull its lower mark down to −8.4 eV, and can pull its centre too, which comes out at −2.38 eV, so neither is given as a value.", "The remaining notes are on the crystal's structure and ground state.", "The ground state's band edges weren't searched for again with spin–orbit coupling, so its gap with that may be too wide."]}, "run_times": {"this_property": ["Our DFT code, r²SCAN+rVV10 single point with density of states (12 atoms, 4×4×4 k-mesh, 648-point k-mesh for the density of states): 52 s on 16 vCPUs (Intel Xeon)."]}}